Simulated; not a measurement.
{"compound": "Sn(tBu)Cl3", "formula": "C4H9Cl3Sn", "g_per_mol": 282.2, "ligands_with_charges_guessed_from_their_bond_lengths": {"tBu": "C[C-](C)C, bound by 1 C", "Cl": "[Cl-], bound by 1 Cl"}, "crystal": "The start is a measured structure (at 203 K, Reuter et al., 2002, doi:10.1107/S0108270102001737; COD 2012642). As it's used here, it's in P2_1/m and is made of molecules, with 2 C4H9Cl3Sn in a primitive cell.", "method": "Plane-wave PAW DFT in VASP 6.6.1, at 520 eV, without spin–orbit coupling. rev-vdW-DF2 relaxed the crystal, with its cell and in its starting symmetry unless a mode at Γ proved clearly unstable, and the free molecule. r²SCAN-D4, r²SCAN+rVV10 and, in all but the dearest crystals, PBE0-D4 are single points on those structures. The compound is taken to stay this crystal and to evaporate whole: melting, other crystal forms, the loss of a ligand and decomposition weren't calculated, so a value doesn't show that it can be sublimed. Each molecule is in a cube that keeps it over 9 Å from its images, with a dipole correction. The crystal's k-mesh is 3×2×2 for its energies, in a primitive cell of 6.3×7.7×10.1 Å. PBE0's exact exchange is cut off at 7 Å in both phases. No larger or smaller molecule was tried in the vapour. Every method shares rev-vdW-DF2's harmonic vibrations. The crystal has no thermal expansion or disorder, which overstates the entropy of sublimation and the pressure. The gas is ideal, with one conformer and any mirror image. Above its melting point the real pressure is the liquid's, which is lower. The vibrations come from finite differences, of 0.015 Å in the gas and 0.015 Å in the crystal, in a cell of 136 atoms at one k-point, with Phonopy and no dipole–dipole correction. Imaginary modes count as real, and none as under 8 cm⁻¹. By our own approximation, each group that can turn has a weak further spring, so that its entropy tends to a free rotor's and doesn't grow without limit.", "known_errors": ["In a check against measurements, rev-vdW-DF2 met our marks for enthalpies and temperatures, but missed our mark for changes between like compounds. They're mostly halides, carbonyls, cyclopentadienyls and β-diketonates, with no amide or alkoxide. Some vibrations, single points and gases' shapes were redone after its first scores.", "On 69 measured crystals the enthalpy's mean error was 13% in rev-vdW-DF2, 13% in r²SCAN-D4, 19% in r²SCAN+rVV10 and 11% in PBE0-D4, with biases of +8%, +3%, +17% and +3%. Part of that is the measurements', as two of one compound differ by 13% on average, in the 39 that have several. In rev-vdW-DF2 the change between 92 like pairs was off by 14 kJ/mol (81% of its mean size), with the right sign in 40 of the 53 changes of 10 kJ/mol or more.", "On 29, the kelvins at which a measured pressure is reached were off by 8%, 12%, 8% and 12%, in that order of methods, and the pressures by a mean 1.0, 1.6, 1.0 and 1.7 powers of ten. For the 16 metal-organics, hypothetical packings included, log10 of the calculated pressure over the measured one averaged +1.2, +1.9, +0.1 and +2.4, and 9 M(acac)3's entropies of sublimation were 12 to 20% too high, which r²SCAN+rVV10's high enthalpies offset.", "Hypothetical packings were off by 24% in 25 enthalpies and 15% in 6 temperatures, in rev-vdW-DF2. The worst temperature, ZrBr4's, was off by -44%.", "A second DFT program, our DFT code, repeated 44 early crystals' static energies on the same structures. It differed by a mean 1.5% in r²SCAN+rVV10, but was always lower in rev-vdW-DF2: by 4 to 7% for compounds with carbon, and by up to 18% for halides.", "In small crystals, 680 eV (six tested) or finer grids (five) moved the static energies by 0.6% at most. Another 3 Å on the least vacuum and the mesh's least repeat (eleven) moved them by up to 0.3%, or 2% in SbI3. A larger cell for the vibrations moved six crystals' entropies by up to 1.6%, and their lowest optical modes by up to 7%, but in 39 whose first cell had forces of over 0.04 eV/Å it moved the entropy by up to 6%, and in 17 of those a low mode by 10 to 58%. ", "For a random 30 early molecules of over 35 atoms, a longer search of the gas's shapes, from another seed, gained at most 0.6 kJ/mol (0.3% of the static energy). "], "spin": {"net_unpaired_electrons": "0", "about": "No other spin of the crystal's own molecule was calculated."}, "sublimation": [{"change": "Sn(tBu)Cl3, crystal → Sn(tBu)Cl3, gas", "static_energy_kJ_per_mol": {"rev-vdW-DF2": 87.9, "r²SCAN-D4": 76.6, "r²SCAN+rVV10": 87.9, "PBE0-D4": 78.7, "range": "11.3 kJ/mol, 14% of their mean size"}, "enthalpy_at_298_K_kJ_per_mol": {"rev-vdW-DF2": 83.4, "r²SCAN-D4": 72.2, "r²SCAN+rVV10": 83.4, "PBE0-D4": 74.3, "range": "11.2 kJ/mol, 14% of their mean size"}, "entropy_at_298_K_and_1_bar_J_per_mol_K": 193, "zero_point_change_kJ_per_mol": -1.6}], "vapour_pressure_over_the_crystal": {"°C": [25, 75, 125], "log10_Pa": {"r²SCAN-D4": [2.4, 4.2, 5.5], "PBE0-D4": [2.0, 3.9, 5.3]}, "K_at_which_it_is_133_Pa_(1_Torr)": {"rev-vdW-DF2": 337, "r²SCAN-D4": 292, "r²SCAN+rVV10": 337, "PBE0-D4": 300, "range": "45 K, 14% of their mean size"}}, "parts_of_the_first_static_energy_kJ_per_mol": {"parting_the_rigid_molecules_in_rev-vdW-DF2": 101.4, "their_relaxing_in_the_gas_in_rev-vdW-DF2": -13.6, "the_D4_term_of_r²SCAN-D4": 42.0, "the_D4_term_of_PBE0-D4": 78.9}, "in_rev-vdW-DF2": {"mean_bonds_Å": {"measured": {"Sn–Cl": 2.321, "Sn–C": 2.171}, "relaxed_crystal": {"Sn–Cl": 2.383, "Sn–C": 2.256}, "gas": {"Sn–Cl": 2.351, "Sn–C": 2.206}}, "crystal": {"density_g_per_cm3": 2.098, "short_contacts_between_molecules_Å": {"Cl···H": 2.67, "Cl···C": 3.7, "H···H": 2.53, "Sn···Cl": 3.88}, "lowest_optical_modes_at_Γ_cm-1": "29 42 43 48 52 59 64 73 80 81 82 86", "space_group": "P2_1/m", "hall_symbol": "-P 2yb", "cell_Å_and_degrees": [6.256, 10.06, 7.685, 90.0, 112.582, 90.0], "fractional_sites": "Sn 0.0748 0.2500 0.0062; Cl 0.2830 0.4314 0.1963; Cl 0.7348 0.2500 0.0736; C 0.1760 0.3757 0.6867; C 0.7948 0.2500 0.5810; C 0.0513 0.2500 0.7058; H 0.0913 0.4670 0.7068; H 0.1730 0.3772 0.5416; H 0.3585 0.3773 0.7845; H 0.7045 0.1608 0.6005; H 0.7801 0.2500 0.4329"}, "gas": {"Sn(tBu)Cl3": {"search": "The learned potential OrbMol-v2 relaxed 16 shaken starts, with any groups turned, and no other isomer tried. DFT relaxed the shape that it has in the crystal's start, and the potential's lowest. They ended within 0.3 kJ/mol.", "ligand_atoms_at_bonding_distance": "Sn has 1 C and 3 Cl", "dipole_D": 4.7, "symmetry_within_0.3_Å": {"symmetry_number": 3}, "lowest_modes_cm-1": "23 57 57 98 98 112 218 218 229 237 276 276", "structure_Å": "Sn 0.109 -0.119 0.089; Cl 1.601 0.957 1.554; Cl 1.423 -1.401 -1.380; Cl -1.119 -1.646 1.390; C -0.272 2.229 -1.775; C -2.100 0.480 -1.884; C -1.980 2.064 0.087; C -1.192 1.307 -0.978; H 0.410 2.797 -1.125; H -0.895 2.959 -2.324; H 0.326 1.678 -2.517; H -2.736 -0.214 -1.314; H -2.768 1.167 -2.436; H -1.530 -0.098 -2.628; H -2.645 2.790 -0.416; H -2.615 1.395 0.688; H -1.324 2.630 0.766"}}}, "run_times": ["r²SCAN single point on a molecule, to choose its spin, in VASP (17 atoms): 42 s on 16 vCPUs (AMD EPYC).", "rev-vdW-DF2 relaxation of a crystal and its cell in VASP (34 atoms): 150 s on 16 vCPUs (AMD EPYC).", "rev-vdW-DF2 force constants of a crystal by finite differences in VASP (136 atoms): 2,939 s on 16 vCPUs (Intel Xeon).", "phonons and free energies from the force constants, in Phonopy (34 atoms): 2 s on 4 vCPUs (Intel Xeon).", "single points on a crystal, up to r²SCAN+rVV10, in VASP (34 atoms): 176 s on 16 vCPUs (Intel Xeon).", "single points on a crystal, up to PBE0, in VASP (34 atoms): 449 s on 16 vCPUs (AMD EPYC).", "rev-vdW-DF2 single point on a molecule in its crystal's shape, in VASP (17 atoms): 78 s on 16 vCPUs (AMD EPYC).", "a search of a molecule's shapes, with the learned potential OrbMol-v2 (17 atoms): 18 s on 8 vCPUs (AMD EPYC).", "rev-vdW-DF2 relaxation of a molecule in VASP, 2 runs (17 atoms): 143 to 365 s each on 16 vCPUs (AMD EPYC).", "rev-vdW-DF2 force constants of a molecule by finite differences in VASP (17 atoms): 1,293 s on 16 vCPUs (AMD EPYC).", "single points on a molecule, up to r²SCAN+rVV10, in VASP (17 atoms): 212 s on 16 vCPUs (AMD EPYC).", "single points on a molecule, up to PBE0, in VASP (17 atoms): 96 s on 16 vCPUs (AMD EPYC)."]}